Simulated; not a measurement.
{"formula": "NaBBr3", "space_group": "P2_1/c", "property": "relaxed structure and formation energy", "method": {"name": "r²SCAN+rVV10", "program": "dft"}, "notes": ["A learned potential took the relaxation's first steps, and DFT finished it. No distortion of lower symmetry was looked for, except any that an order of spins or orbitals brings, so the crystal may be unstable against one.", "The hull is built from a list of measured and predicted phases of these elements, in the same method. Most of those were relaxed by a learned potential and then loosely by DFT, which in a few left the potential's cell as it was.", "A label such as Br1 counts that element's sites, in the structure's order.", "Our list of phases has no other structure of this formula, so none was compared.", "The gap of a halide in r²SCAN+rVV10 is typically 25 to 35% too narrow, by our tests."], "structure": {"cell": {"a": 6.71, "b": 7.334, "c": 11.816, "beta": 123.68}, "sites": [["Na", "4e", 0.2142, 0.1084, 0.2578], ["B", "4e", 0.0976, 0.5848, 0.0479], ["Br", "4e", 0.082, 0.2022, 0.9315], ["Br", "4e", 0.2631, 0.6925, 0.9591], ["Br", "4e", 0.36, 0.0049, 0.7395]], "relaxed_in": "r²SCAN+rVV10", "before_relaxation": {"source": "a calculated one from the Alexandria database", "space_group": "P2_1/c", "cell": {"a": 6.924, "b": 7.541, "c": 12.154, "beta": 123.33}, "sites": [["Na", "4e", 0.2176, 0.1078, 0.2588], ["B", "4e", 0.0957, 0.5824, 0.0469], ["Br", "4e", 0.0739, 0.2097, 0.9279], ["Br", "4e", 0.254, 0.6903, 0.9594], ["Br", "4e", 0.3534, 0.0064, 0.732]]}}, "values": {"formation_energy_eV_per_atom": -0.997, "energy_above_hull_meV_per_atom": 44, "cohesive_energy_eV_per_atom": 3.37, "band_gap_eV": 4.84, "gap_is_direct": false, "least_direct_gap_eV": 5.03, "density_g_per_cm3": 3.75, "volume_Å3_per_atom": 24.19, "magnetic_order": "none", "dimensions_of_bonding": 3, "is_polar": false, "nearest_neighbours_Å": {"B–B": 1.7, "B–Br": 2.06, "Na–Br": 2.96}, "neighbours": {"Na": "8 Br at 2.96 to 3.51 Å [1 more Br at 3.96 Å]", "B": "1 B at 1.70 Å and 3 Br (2 at 2.06 and 1 at 2.07 Å)", "Br1": "1 B at 2.07 Å and 3 Na (1 at 2.99, 1 at 3.04 and 1 at 3.51 Å)", "Br2": "1 B at 2.06 Å and 3 Na (1 at 3.13, 1 at 3.14 and 1 at 3.29 Å)", "Br3": "1 B at 2.06 Å and 2 Na at 2.96 and 3.05 Å"}, "shortest_distances_of_other_pairs_Å": {"Na–B": 3.76}, "lowest_mixture_of_other_formulas": [{"formula": "BBr3", "space_group": "P6_3/m", "share_of_atoms": 0.431, "formation_energy_eV_per_atom": -0.555, "structure_is_from": "the Materials Project"}, {"formula": "NaBr", "space_group": "Fm-3m", "share_of_atoms": 0.369, "formation_energy_eV_per_atom": -1.8, "structure_is_from": "the Materials Project"}, {"formula": "Na2B12Br12", "space_group": "P-1", "share_of_atoms": 0.2, "formation_energy_eV_per_atom": -0.687, "structure_is_by_analogy": true}], "energy_above_that_mixture_meV_per_atom": 44}, "notes_on_the_results": {"notes": ["Through its 8 Br, Na shares edges with 4 Na and 2 B, and corners with 6 Na and 4 B. Through its 3 Br, B shares edges with 2 Na, and corners with 4 Na.", "The formation energy is relative to bcc Na, α-rhombohedral B and solid Br₂.", "No moments survive from a start with parallel spins.", "The band gap is indirect, from a point near k = (0, 0.41, 0) to the zone-boundary point k = (0.5, 0, 0). The least direct gap lies at a point near k = (0.33, 0, 0.08). Here k is in the reciprocal axes of the conventional cell."], "on_the_method": {"known_error": "On compounds with a large volume per atom in our tests, it missed measured formation enthalpies by 0.06 eV per atom and volumes by 1.7% on average. Its competing phases and elements may have used any of our builds. Put on one zero, their energies agreed within 0.13 meV per atom in nine of ten, but about one magnetic run in fifty ended in another state."}}, "run_times": {"relaxation_and_ground_state": ["The learned potential PET-MAD, first guess at the structure, which DFT may not use (20 atoms): 14 s on 4 vCPUs (AMD EPYC).", "r²SCAN+rVV10 single point, 2 runs (20 atoms): 9 s (90 k-points) and 12 s (24 k-points, spin-polarised) on 16 vCPUs (Intel Xeon).", "r²SCAN+rVV10 relaxation (20 atoms, 24 k-points, 5 steps): 14 s on 16 vCPUs (Intel Xeon).", "r²SCAN+rVV10 single point with band energies, 3 runs (20 atoms, 24 k-points): from 7 s (bands at 10 k-points) to 19 s (bands at 71 k-points) on 16 vCPUs (Intel Xeon), summing to 40 s.", "Together these used 21 vCPU-minutes."]}}